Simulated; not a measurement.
{"material": "Mo on 4H-SiC(000-1)", "family": "contacts to silicon carbide", "design": {"semiconductor": "4H-SiC", "face": "(000-1)", "contact": "Mo"}, "name": "Mo on 4H-SiC(000-1)", "semiconductor": "4H-SiC", "semiconductor_face": "(000-1)", "contact": "Mo", "contact_structure": "bcc", "contact_space_group": "Im-3m", "spin": "none, so any magnetic order is left out", "terminating_element": null, "segregated_element": null, "method": "Periodic cells of alternating semiconductor and contact, each with two interfaces and its own orientation of the contact, which takes the strain. The learned potential PET-MAD chose each cell's endings and arrangement. Our DFT code then relaxed all but the semiconductor's middle in r²SCAN (PAW, 480 eV). A barrier joins r²SCAN's Fermi level to the bulk's HSE06 band edges through the electrostatic potential in that middle, with spin–orbit coupling in the valence edge. It is the named face's, and the interface energy is the mean of that face's and the opposite one's. The interface energy is against the bulk semiconductor and the strained contact, whose strain energy is the learned potential's, at the chemical potentials given, which are in the middle of any range that is left free, and against the pure element for any added atoms. That with no reservoir has each cell at the potentials that favour it least, of those that the two crystals allow. A relaxation has settled once its forces are under 0.12 eV/Å and the next step promises under 0.03 eV, or once they are under 0.35 eV/Å and two steps have gained under 0.03 eV.", "check_against_measurements": {"summary": "This method failed its comparison with measurements on such contacts. Against 8 published barriers of cleanly laid or reacted contacts on bare 6H-SiC, it was 0.39 eV off (root mean square), and 0.18 eV too high on average. Seven more, on oxygen-covered 3C-SiC, were 0.71 eV too low. Over all 15, the difference between two contacts was 0.51 eV off, which is worse than the 0.41 eV of predicting none, and had the right sign in only 12 of 23 pairs that differ by 0.2 eV or more. Most compounds, and interface energies, are unchecked. The calculated gaps are 0.11 to 0.14 eV under the measured ones in Hara's thesis (Kyoto University). So these values are this method's, and aren't known to be a real contact's.", "properties": {}}, "notes": ["on this polar face the barrier is rough, as the potential's slope in the semiconductor's middle is followed in a straight line to the face", "every interface is clean and at 0 K; the search lets the outer 3 to 4 Å of each crystal mix, which for a reactive metal can take up most or all of the contact, as that may be only 11 Å thick", "the search is short and can miss the lowest arrangement, and the barriers have no image lowering or band bending", "the k-mesh is shifted to leave out the zone's centre, so states at a band's very edge aren't sampled; a negative barrier means that the Fermi level lies in the band, and its size is rough", "VASP supplied the band edges' small steps from the k-mesh to the true extrema, and the spin–orbit shift", "the search could add or remove outer atoms, so the element that meets the contact needn't be the one that usually ends this face"], "electron_barrier_eV": 1.05, "hole_barrier_eV": 2.08, "hse06_band_gap_eV": 3.14, "interface_energy_J_per_m2": 1.8, "interface_energy_with_no_reservoir_J_per_m2": 2.21, "values_are": "means over the cells", "cells_without_a_result": 0, "barrier_standard_error_eV": 0.44, "barrier_standard_error_is": "from these cells' scatter", "chemical_potentials_against_the_elements_eV": {"Si": -0.36, "C": -0.36, "Mo": 0.0}, "cells": [{"contact_face": "(110)", "contact_strains_percent": [4.6, -2.4], "area_angstrom2": 57.4, "formula": "C56Mo46Si64", "electron_barrier_eV": 0.62, "hole_barrier_eV": 2.52, "interface_energy_J_per_m2": 1.77, "rough_electron_barrier_at_the_opposite_face_eV": 0.77, "k_mesh": [6, 4, 1], "largest_force_eV_per_angstrom": 0.084, "relaxation_settled": true, "thickest_mixed_layer_angstrom": 0.5, "contact_atoms": 46, "contact_atoms_over_3.6_angstrom_from_the_semiconductors": 28, "structure_from_the_learned_potential": {"lattice_angstrom": [[4.614, 2.664, 0.0], [-7.689, 7.991, 0.0], [-0.96, 0.212, 35.014]], "species": ["Mo", "Mo", "Mo", "Mo", "Mo", "Mo", "Mo", "Mo", "Si", "Mo", "Mo", "Mo", "Mo", "Mo", "Mo", "Si", "Si", "Si", "Si", "Si", "Si", "Si", "C", "C", "C", "C", "C", "C", "C", "Si", "Si", "Si", "Si", "Si", "Si", "Si", "C", "C", "C", "C", "C", "C", "C", "Si", "Si", "Si", "Si", "Si", "Si", "Si", "C", "C", "C", "C", "C", "C", "C", "Si", "Si", "Si", "Si", "Si", "Si", "Si", "C", "C", "C", "C", "C", "C", "C", "Si", "Si", "Si", "Si", "Si", "Si", "Si", "C", "C", "C", "C", "C", "C", "C", "Si", "Si", "Si", "Si", "Si", "Si", "Si", "C", "C", "C", "C", "C", "C", "C", "Si", "Si", "Si", "Si", "Si", "Si", "Si", "C", "C", "C", "C", "C", "C", "C", "Si", "Si", "Si", "Si", "Si", "Si", "Si", "C", "C", "C", "C", "C", "C", "C", "Si", "Si", "Si", "Si", "Si", "Si", "Si", "Mo", "Mo", "Mo", "Mo", "Mo", "Mo", "Mo", "Mo", "Mo", "Mo", "Mo", "Mo", "Mo", "Mo", "Mo", "Mo", "Mo", "Mo", "Mo", "Mo", "Mo", "Mo", "Mo", "Mo", "Mo", "Mo", "Mo", "Mo", "Mo", "Mo", "Mo", "Mo"], "cartesian_positions_angstrom": [[-5.292, 7.615, -14.599], [-1.917, 7.99, -14.59], [-3.297, 5.666, -14.474], [0.352, 1.529, -14.455], [-3.974, 9.878, -14.445], [1.719, 3.862, -14.405], [-0.069, 5.966, -14.408], [-1.49, 3.59, -14.379], [-3.525, 7.953, -12.727], [-4.845, 5.83, -12.368], [1.773, 1.046, -12.314], [-3.087, 3.489, -12.303], [-1.674, 6.111, -12.302], [3.212, 3.738, -12.295], [0.072, 3.646, -12.294], [-7.656, 7.989, -10.467], [-4.596, 7.988, -10.392], [1.585, 2.706, -10.391], [-3.117, 5.297, -10.349], [-1.513, 2.704, -10.347], [-1.612, 7.965, -10.349], [-0.012, 5.345, -10.341], [-6.134, 8.892, -9.798], [-4.649, 6.201, -9.788], [3.121, 3.579, -9.776], [0.026, 3.573, -9.751], [-3.088, 8.895, -9.758], [-1.575, 6.198, -9.744], [-3.08, 3.547, -9.734], [-6.144, 8.89, -7.891], [3.094, 3.562, -7.878], [-4.629, 6.212, -7.871], [-3.084, 8.89, -7.864], [0.013, 3.557, -7.857], [-1.551, 6.208, -7.852], [-3.074, 3.548, -7.845], [-6.155, 7.114, -7.268], [-3.088, 7.105, -7.265], [0.011, 1.781, -7.263], [-0.008, 7.102, -7.26], [3.074, 1.788, -7.264], [1.549, 4.439, -7.253], [-1.535, 4.436, -7.249], [0.005, 1.776, -5.353], [-6.153, 7.109, -5.355], [-4.614, 9.771, -5.355], [-0.002, 7.105, -5.349], [-3.081, 7.105, -5.353], [1.543, 4.44, -5.347], [-1.536, 4.44, -5.344], [1.54, 0.89, -4.728], [-4.617, 6.217, -4.729], [-3.076, 8.881, -4.731], [-3.076, 3.553, -4.728], [-1.541, 6.218, -4.728], [3.08, 3.553, -4.727], [0.003, 3.552, -4.727], [1.538, 0.888, -2.832], [-4.614, 6.215, -2.832], [-3.076, 8.879, -2.832], [-3.076, 3.552, -2.832], [-1.538, 6.215, -2.832], [3.076, 3.552, -2.832], [0.0, 3.552, -2.832], [-4.614, 7.991, -2.209], [-3.076, 5.327, -2.209], [-1.538, 7.991, -2.209], [-1.538, 2.664, -2.209], [0.0, 5.327, -2.209], [0.0, 0.0, -2.209], [1.538, 2.664, -2.209], [-4.614, 7.991, -0.315], [-3.076, 5.327, -0.315], [-1.538, 7.991, -0.315], [-1.538, 2.664, -0.315], [0.0, 5.327, -0.315], [0.0, 0.0, -0.315], [1.538, 2.664, -0.315], [1.538, 0.888, 0.315], [-4.614, 6.215, 0.315], [-3.076, 8.879, 0.315], [-3.076, 3.552, 0.315], [-1.538, 6.215, 0.315], [3.076, 3.552, 0.315], [0.0, 3.552, 0.315], [1.538, 0.888, 2.203], [-4.614, 6.215, 2.203], [-3.076, 8.879, 2.203], [-3.076, 3.552, 2.203], [-1.538, 6.215, 2.203], [3.076, 3.552, 2.203], [0.0, 3.552, 2.203], [0.0, 1.776, 2.826], [-6.152, 7.103, 2.826], [-4.614, 9.767, 2.826], [0.0, 7.103, 2.826], [-3.076, 7.103, 2.826], [1.538, 4.44, 2.826], [-1.538, 4.44, 2.826], [-0.006, 1.769, 4.72], [-6.151, 7.097, 4.72], [-4.618, 9.756, 4.72], [0.006, 7.112, 4.705], [-3.071, 7.106, 4.714], [1.533, 4.437, 4.711], [-1.532, 4.446, 4.705], [1.531, 0.876, 5.37], [-4.604, 6.219, 5.365], [-3.076, 8.874, 5.374], [-3.07, 3.561, 5.328], [-1.526, 6.225, 5.344], [3.063, 3.539, 5.357], [-0.008, 3.55, 5.359], [-3.062, 3.572, 7.186], [-1.505, 6.238, 7.214], [3.039, 3.524, 7.231], [-0.021, 3.548, 7.238], [-6.174, 8.852, 7.251], [-4.587, 6.223, 7.245], [-3.075, 8.867, 7.258], [-1.576, 2.642, 7.836], [0.03, 5.35, 7.833], [1.485, 2.631, 7.869], [-3.023, 5.349, 7.854], [4.576, 2.644, 7.887], [-1.506, 8.006, 7.886], [-4.616, 7.986, 7.905], [-1.799, 2.501, 9.686], [0.249, 5.493, 9.685], [1.286, 2.558, 9.73], [-2.821, 5.412, 9.725], [4.453, 2.653, 9.759], [-1.391, 8.011, 9.768], [-4.611, 7.982, 9.794], [-0.408, 1.82, 11.558], [-1.131, 6.145, 11.564], [2.83, 2.082, 11.589], [-4.36, 5.864, 11.601], [-6.251, 7.769, 11.645], [-2.475, 3.823, 11.638], [0.935, 4.146, 11.632], [-2.982, 8.158, 11.663], [-0.77, 3.977, 13.813], [2.523, 4.298, 13.838], [0.55, 6.316, 13.847], [1.168, 1.973, 13.863], [-3.273, 10.318, 13.879], [-2.705, 5.975, 13.876], [-1.341, 8.292, 13.888], [-4.618, 7.974, 13.897], [-2.975, 8.138, 16.079], [-4.311, 5.792, 16.078], [2.774, 2.164, 16.08], [-6.252, 7.812, 16.08], [0.853, 4.148, 16.079], [-0.497, 1.834, 16.071], [-1.056, 6.117, 16.08], [-2.409, 3.795, 16.081], [-4.606, 7.978, 18.267], [-1.32, 8.294, 18.28], [1.14, 1.999, 18.317], [-3.284, 10.329, 18.275], [-0.781, 3.974, 18.347], [2.474, 4.306, 18.344], [-2.678, 5.956, 18.317], [0.572, 6.3, 18.346]]}, "structure_relaxed_in_r2scan": {"lattice_angstrom": [[4.614, 2.664, 0.0], [-7.689, 7.991, 0.0], [-0.956, 0.222, 34.965]], "species": ["Mo", "Mo", "Mo", "Mo", "Mo", "Mo", "Mo", "Mo", "Si", "Mo", "Mo", "Mo", "Mo", "Mo", "Mo", "Si", "Si", "Si", "Si", "Si", "Si", "Si", "C", "C", "C", "C", "C", "C", "C", "Si", "Si", "Si", "Si", "Si", "Si", "Si", "C", "C", "C", "C", "C", "C", "C", "Si", "Si", "Si", "Si", "Si", "Si", "Si", "C", "C", "C", "C", "C", "C", "C", "Si", "Si", "Si", "Si", "Si", "Si", "Si", "C", "C", "C", "C", "C", "C", "C", "Si", "Si", "Si", "Si", "Si", "Si", "Si", "C", "C", "C", "C", "C", "C", "C", "Si", "Si", "Si", "Si", "Si", "Si", "Si", "C", "C", "C", "C", "C", "C", "C", "Si", "Si", "Si", "Si", "Si", "Si", "Si", "C", "C", "C", "C", "C", "C", "C", "Si", "Si", "Si", "Si", "Si", "Si", "Si", "C", "C", "C", "C", "C", "C", "C", "Si", "Si", "Si", "Si", "Si", "Si", "Si", "Mo", "Mo", "Mo", "Mo", "Mo", "Mo", "Mo", "Mo", "Mo", "Mo", "Mo", "Mo", "Mo", "Mo", "Mo", "Mo", "Mo", "Mo", "Mo", "Mo", "Mo", "Mo", "Mo", "Mo", "Mo", "Mo", "Mo", "Mo", "Mo", "Mo", "Mo", "Mo"], "cartesian_positions_angstrom": [[-5.299, 7.591, -14.565], [-1.926, 7.972, -14.59], [-3.303, 5.632, -14.468], [0.368, 1.552, -14.438], [-4.005, 9.923, -14.44], [1.714, 3.896, -14.428], [-0.086, 5.95, -14.42], [-1.504, 3.585, -14.408], [-3.53, 7.999, -12.725], [-4.879, 5.916, -12.363], [1.763, 0.98, -12.266], [-3.078, 3.521, -12.26], [-1.679, 6.144, -12.277], [3.192, 3.683, -12.284], [0.071, 3.638, -12.27], [-7.652, 7.96, -10.471], [-4.597, 7.977, -10.386], [1.586, 2.696, -10.407], [-3.119, 5.304, -10.355], [-1.511, 2.691, -10.371], [-1.614, 7.977, -10.35], [-0.018, 5.348, -10.368], [-6.133, 8.888, -9.78], [-4.642, 6.201, -9.759], [3.122, 3.572, -9.765], [0.024, 3.571, -9.749], [-3.092, 8.881, -9.723], [-1.573, 6.202, -9.732], [-3.08, 3.544, -9.733], [-6.142, 8.886, -7.894], [3.093, 3.556, -7.889], [-4.623, 6.211, -7.864], [-3.081, 8.888, -7.857], [0.013, 3.554, -7.872], [-1.55, 6.207, -7.854], [-3.074, 3.545, -7.857], [-6.15, 7.111, -7.25], [-3.084, 7.102, -7.244], [0.011, 1.779, -7.258], [-0.005, 7.098, -7.25], [3.074, 1.786, -7.248], [1.549, 4.437, -7.25], [-1.534, 4.433, -7.244], [0.004, 1.776, -5.358], [-6.151, 7.109, -5.353], [-4.615, 9.772, -5.354], [-0.001, 7.103, -5.35], [-3.079, 7.103, -5.349], [1.543, 4.438, -5.353], [-1.536, 4.437, -5.348], [1.54, 0.89, -4.721], [-4.616, 6.215, -4.72], [-3.075, 8.881, -4.723], [-3.076, 3.551, -4.722], [-1.538, 6.215, -4.721], [3.08, 3.554, -4.722], [0.003, 3.551, -4.722], [1.538, 0.888, -2.832], [-4.614, 6.215, -2.832], [-3.076, 8.879, -2.832], [-3.076, 3.552, -2.832], [-1.538, 6.215, -2.832], [3.076, 3.552, -2.832], [0.0, 3.552, -2.832], [-4.614, 7.991, -2.209], [-3.076, 5.327, -2.209], [-1.538, 7.991, -2.209], [-1.538, 2.664, -2.209], [0.0, 5.327, -2.209], [0.0, 0.0, -2.209], [1.538, 2.664, -2.209], [-4.614, 7.991, -0.315], [-3.076, 5.327, -0.315], [-1.538, 7.991, -0.315], [-1.538, 2.664, -0.315], [0.0, 5.327, -0.315], [0.0, 0.0, -0.315], [1.538, 2.664, -0.315], [1.538, 0.888, 0.315], [-4.614, 6.215, 0.315], [-3.076, 8.879, 0.315], [-3.076, 3.552, 0.315], [-1.538, 6.215, 0.315], [3.076, 3.552, 0.315], [0.0, 3.552, 0.315], [1.538, 0.888, 2.203], [-4.614, 6.215, 2.203], [-3.076, 8.879, 2.203], [-3.076, 3.552, 2.203], [-1.538, 6.215, 2.203], [3.076, 3.552, 2.203], [0.0, 3.552, 2.203], [0.0, 1.776, 2.826], [-6.152, 7.103, 2.826], [-4.614, 9.767, 2.826], [0.0, 7.103, 2.826], [-3.076, 7.103, 2.826], [1.538, 4.44, 2.826], [-1.538, 4.44, 2.826], [-0.006, 1.772, 4.725], [-6.15, 7.099, 4.724], [-4.617, 9.758, 4.724], [0.006, 7.111, 4.713], [-3.071, 7.106, 4.721], [1.534, 4.439, 4.719], [-1.533, 4.447, 4.713], [1.531, 0.879, 5.362], [-4.604, 6.218, 5.36], [-3.074, 8.876, 5.366], [-3.07, 3.561, 5.332], [-1.526, 6.225, 5.347], [3.065, 3.542, 5.354], [-0.007, 3.552, 5.358], [-3.059, 3.571, 7.204], [-1.503, 6.239, 7.232], [3.044, 3.526, 7.238], [-0.016, 3.549, 7.251], [-6.172, 8.855, 7.252], [-4.587, 6.223, 7.253], [-3.073, 8.871, 7.26], [-1.57, 2.645, 7.841], [0.034, 5.35, 7.84], [1.492, 2.634, 7.866], [-3.024, 5.349, 7.851], [4.58, 2.648, 7.878], [-1.508, 8.008, 7.879], [-4.614, 7.988, 7.883], [-1.777, 2.506, 9.702], [0.241, 5.482, 9.704], [1.316, 2.561, 9.742], [-2.848, 5.406, 9.732], [4.481, 2.66, 9.762], [-1.432, 8.027, 9.77], [-4.621, 7.99, 9.772], [-0.386, 1.853, 11.563], [-1.162, 6.12, 11.558], [2.855, 2.118, 11.589], [-4.394, 5.828, 11.594], [-6.232, 7.779, 11.609], [-2.503, 3.82, 11.641], [0.955, 4.15, 11.64], [-3.018, 8.15, 11.627], [-0.776, 3.982, 13.779], [2.509, 4.306, 13.826], [0.55, 6.318, 13.837], [1.178, 1.976, 13.841], [-3.26, 10.326, 13.844], [-2.725, 5.982, 13.85], [-1.36, 8.293, 13.85], [-4.623, 7.976, 13.854], [-2.985, 8.15, 16.046], [-4.321, 5.803, 16.043], [2.773, 2.168, 16.043], [-6.254, 7.813, 16.049], [0.854, 4.15, 16.058], [-0.494, 1.845, 16.034], [-1.064, 6.117, 16.041], [-2.416, 3.802, 16.055], [-4.607, 7.978, 18.226], [-1.309, 8.296, 18.23], [1.13, 1.998, 18.276], [-3.3, 10.342, 18.24], [-0.794, 3.976, 18.297], [2.464, 4.316, 18.294], [-2.674, 5.969, 18.268], [0.573, 6.312, 18.298]]}}, {"contact_face": "(211)", "contact_strains_percent": [3.5, -2.4], "area_angstrom2": 24.6, "formula": "C24Mo18Si27", "electron_barrier_eV": 2.37, "hole_barrier_eV": 0.76, "interface_energy_J_per_m2": 1.74, "rough_electron_barrier_at_the_opposite_face_eV": 1.05, "k_mesh": [6, 6, 1], "largest_force_eV_per_angstrom": 0.036, "relaxation_settled": true, "thickest_mixed_layer_angstrom": 0.4, "contact_atoms": 18, "contact_atoms_over_3.6_angstrom_from_the_semiconductors": 9, "structure_from_the_learned_potential": {"lattice_angstrom": [[4.614, 2.664, 0.0], [-4.614, 2.664, 0.0], [1.484, 0.016, 33.928]], "species": ["Mo", "Mo", "Mo", "Mo", "Si", "Mo", "Si", "Si", "Si", "C", "C", "C", "Si", "Si", "Si", "C", "C", "C", "Si", "Si", "Si", "C", "C", "C", "Si", "Si", "Si", "C", "C", "C", "Si", "Si", "Si", "C", "C", "C", "Si", "Si", "Si", "C", "C", "C", "Si", "Si", "Si", "C", "C", "C", "Si", "Si", "Si", "C", "C", "C", "Si", "Si", "Mo", "Mo", "Mo", "Mo", "Mo", "Mo", "Mo", "Mo", "Mo", "Mo", "Mo", "Mo", "Mo"], "cartesian_positions_angstrom": [[-1.447, 2.62, -14.82], [0.868, 1.281, -14.765], [1.314, 3.709, -13.416], [3.602, 2.348, -13.423], [-0.683, 2.178, -12.562], [-3.03, 3.528, -12.213], [1.548, 2.723, -10.452], [-0.042, 5.296, -10.45], [-1.503, 2.648, -10.3], [1.526, 0.9, -9.81], [3.081, 3.537, -9.739], [0.018, 3.561, -9.738], [1.528, 0.896, -7.897], [3.076, 3.545, -7.859], [0.008, 3.559, -7.858], [0.002, 1.777, -7.256], [-1.545, 4.434, -7.255], [-3.073, 1.787, -7.255], [0.002, 1.776, -5.353], [1.539, 4.446, -5.353], [-1.541, 4.438, -5.353], [1.537, 0.889, -4.719], [-1.538, 0.888, -4.726], [0.0, 3.553, -4.726], [1.538, 0.888, -2.832], [-1.538, 0.888, -2.832], [0.0, 3.552, -2.832], [-1.538, 2.664, -2.209], [0.0, 0.0, -2.209], [1.538, 2.664, -2.209], [-1.538, 2.664, -0.315], [0.0, 0.0, -0.315], [1.538, 2.664, -0.315], [1.538, 0.888, 0.315], [-1.538, 0.888, 0.315], [0.0, 3.552, 0.315], [1.538, 0.888, 2.203], [-1.538, 0.888, 2.203], [0.0, 3.552, 2.203], [0.0, 1.776, 2.826], [1.538, 4.44, 2.826], [-1.538, 4.44, 2.826], [0.003, 1.779, 4.727], [1.536, 4.44, 4.729], [-1.54, 4.435, 4.726], [1.532, 0.886, 5.363], [-1.532, 0.884, 5.336], [-0.002, 3.556, 5.364], [-1.511, 0.87, 7.22], [1.517, 0.875, 7.274], [-0.001, 3.571, 7.275], [-1.538, 2.651, 7.823], [1.548, 2.665, 7.825], [-0.008, 0.0, 7.928], [-1.701, 2.355, 9.679], [1.727, 2.957, 9.68], [-0.11, 0.069, 10.183], [0.083, 2.545, 11.498], [-2.166, 3.981, 11.499], [-1.84, 1.06, 12.736], [-4.115, 2.37, 12.758], [0.851, 2.168, 14.041], [-1.459, 3.498, 14.03], [-1.092, 0.626, 15.281], [-3.398, 1.955, 15.309], [1.608, 1.725, 16.608], [-0.71, 3.071, 16.603], [-0.314, 0.174, 17.937], [-2.616, 1.504, 17.928]]}, "structure_relaxed_in_r2scan": {"lattice_angstrom": [[4.614, 2.664, 0.0], [-4.614, 2.664, 0.0], [1.56, 0.013, 33.882]], "species": ["Mo", "Mo", "Mo", "Mo", "Si", "Mo", "Si", "Si", "Si", "C", "C", "C", "Si", "Si", "Si", "C", "C", "C", "Si", "Si", "Si", "C", "C", "C", "Si", "Si", "Si", "C", "C", "C", "Si", "Si", "Si", "C", "C", "C", "Si", "Si", "Si", "C", "C", "C", "Si", "Si", "Si", "C", "C", "C", "Si", "Si", "Si", "C", "C", "C", "Si", "Si", "Mo", "Mo", "Mo", "Mo", "Mo", "Mo", "Mo", "Mo", "Mo", "Mo", "Mo", "Mo", "Mo"], "cartesian_positions_angstrom": [[-1.524, 2.645, -14.789], [0.794, 1.292, -14.742], [1.292, 3.689, -13.398], [3.593, 2.339, -13.399], [-0.717, 2.173, -12.547], [-3.058, 3.529, -12.194], [1.547, 2.735, -10.459], [-0.056, 5.281, -10.45], [-1.498, 2.637, -10.301], [1.525, 0.896, -9.825], [3.076, 3.536, -9.731], [0.01, 3.553, -9.731], [1.526, 0.894, -7.896], [3.074, 3.543, -7.856], [0.006, 3.555, -7.856], [0.001, 1.774, -7.251], [-1.547, 4.431, -7.254], [-3.074, 1.785, -7.254], [0.004, 1.773, -5.351], [1.54, 4.444, -5.352], [-1.54, 4.435, -5.353], [1.539, 0.888, -4.722], [-1.538, 0.886, -4.73], [0.002, 3.551, -4.729], [1.538, 0.888, -2.832], [-1.538, 0.888, -2.832], [0.0, 3.552, -2.832], [-1.538, 2.664, -2.209], [0.0, 0.0, -2.209], [1.538, 2.664, -2.209], [-1.538, 2.664, -0.315], [0.0, 0.0, -0.315], [1.538, 2.664, -0.315], [1.538, 0.888, 0.315], [-1.538, 0.888, 0.315], [0.0, 3.552, 0.315], [1.538, 0.888, 2.203], [-1.538, 0.888, 2.203], [0.0, 3.552, 2.203], [0.0, 1.776, 2.826], [1.538, 4.44, 2.826], [-1.538, 4.44, 2.826], [0.002, 1.778, 4.725], [1.532, 4.442, 4.728], [-1.539, 4.435, 4.725], [1.533, 0.888, 5.36], [-1.534, 0.885, 5.327], [-0.003, 3.555, 5.359], [-1.513, 0.872, 7.208], [1.523, 0.876, 7.27], [0.001, 3.568, 7.27], [-1.536, 2.647, 7.82], [1.552, 2.668, 7.819], [-0.008, 0.003, 7.933], [-1.7, 2.355, 9.656], [1.715, 2.961, 9.655], [-0.129, 0.069, 10.186], [0.077, 2.556, 11.492], [-2.176, 3.977, 11.498], [-1.851, 1.064, 12.748], [-4.113, 2.372, 12.758], [0.862, 2.174, 14.043], [-1.452, 3.496, 14.031], [-1.081, 0.628, 15.276], [-3.388, 1.966, 15.304], [1.601, 1.739, 16.589], [-0.702, 3.082, 16.591], [-0.307, 0.175, 17.886], [-2.596, 1.519, 17.883]]}}, {"contact_face": "(110)", "contact_strains_percent": [-0.4, -2.4], "area_angstrom2": 41.0, "formula": "C40Mo35Si46", "electron_barrier_eV": 0.59, "hole_barrier_eV": 2.55, "interface_energy_J_per_m2": 2.02, "rough_electron_barrier_at_the_opposite_face_eV": 1.57, "k_mesh": [6, 4, 1], "largest_force_eV_per_angstrom": 0.095, "relaxation_settled": true, "thickest_mixed_layer_angstrom": 0.1, "contact_atoms": 35, "contact_atoms_over_3.6_angstrom_from_the_semiconductors": 20, "structure_from_the_learned_potential": {"lattice_angstrom": [[4.614, 2.664, 0.0], [-6.152, 5.327, 0.0], [4.028, -0.522, 35.73]], "species": ["Mo", "Mo", "Mo", "Mo", "Mo", "Mo", "Si", "Mo", "Mo", "Mo", "Mo", "Mo", "Si", "Si", "Si", "Si", "Si", "C", "C", "C", "C", "C", "Si", "Si", "Si", "Si", "Si", "C", "C", "C", "C", "C", "Si", "Si", "Si", "Si", "Si", "C", "C", "C", "C", "C", "Si", "Si", "Si", "Si", "Si", "C", "C", "C", "C", "C", "Si", "Si", "Si", "Si", "Si", "C", "C", "C", "C", "C", "Si", "Si", "Si", "Si", "Si", "C", "C", "C", "C", "C", "Si", "Si", "Si", "Si", "Si", "C", "C", "C", "C", "C", "Si", "Si", "Si", "Si", "Si", "C", "C", "C", "C", "C", "Si", "Si", "Si", "Si", "Si", "Mo", "Mo", "Mo", "Mo", "Mo", "Mo", "Mo", "Mo", "Mo", "Mo", "Mo", "Mo", "Mo", "Mo", "Mo", "Mo", "Mo", "Mo", "Mo", "Mo", "Mo", "Mo", "Mo", "Mo"], "cartesian_positions_angstrom": [[-3.181, 3.579, -14.974], [-0.906, 4.937, -14.958], [-1.109, 1.822, -14.964], [1.183, 3.139, -14.956], [-2.935, 6.712, -14.947], [-5.206, 5.35, -14.938], [-3.071, 5.104, -12.865], [-0.953, 3.362, -12.789], [1.338, 4.813, -12.772], [3.319, 2.904, -12.761], [1.031, 1.558, -12.739], [-0.786, 6.438, -12.714], [1.54, 2.703, -10.435], [-6.138, 5.344, -10.427], [0.036, 5.316, -10.412], [-1.587, 2.642, -10.398], [-3.069, 5.315, -10.376], [-1.527, 6.215, -9.804], [1.55, 0.904, -9.793], [-0.016, 3.549, -9.775], [3.079, 3.545, -9.753], [-3.082, 3.563, -9.715], [1.539, 0.898, -7.884], [-1.531, 6.217, -7.884], [-0.007, 3.552, -7.879], [3.077, 3.549, -7.87], [-3.078, 3.56, -7.85], [-3.072, 7.1, -7.259], [-0.0, 1.778, -7.256], [-4.62, 4.451, -7.252], [1.536, 4.438, -7.252], [-1.535, 4.448, -7.247], [0.002, 1.777, -5.356], [-4.616, 4.444, -5.354], [-3.074, 7.103, -5.357], [1.537, 4.438, -5.355], [-1.535, 4.444, -5.352], [1.539, 0.89, -4.722], [-3.076, 3.553, -4.724], [-1.538, 6.218, -4.72], [3.077, 3.552, -4.724], [-0.0, 3.552, -4.721], [1.538, 0.888, -2.832], [-3.076, 3.552, -2.832], [-1.538, 6.215, -2.832], [3.076, 3.552, -2.832], [0.0, 3.552, -2.832], [-3.076, 5.327, -2.209], [-1.538, 2.664, -2.209], [0.0, 5.327, -2.209], [0.0, 0.0, -2.209], [1.538, 2.664, -2.209], [-3.076, 5.327, -0.315], [-1.538, 2.664, -0.315], [0.0, 5.327, -0.315], [0.0, 0.0, -0.315], [1.538, 2.664, -0.315], [1.538, 0.888, 0.315], [-3.076, 3.552, 0.315], [-1.538, 6.215, 0.315], [3.076, 3.552, 0.315], [0.0, 3.552, 0.315], [1.538, 0.888, 2.203], [-3.076, 3.552, 2.203], [-1.538, 6.215, 2.203], [3.076, 3.552, 2.203], [0.0, 3.552, 2.203], [0.0, 1.776, 2.826], [-4.614, 4.44, 2.826], [-3.076, 7.103, 2.826], [1.538, 4.44, 2.826], [-1.538, 4.44, 2.826], [0.005, 1.774, 4.707], [-4.62, 4.436, 4.721], [-3.076, 7.102, 4.725], [1.538, 4.442, 4.705], [-1.538, 4.442, 4.716], [1.536, 0.881, 5.365], [-3.077, 3.551, 5.348], [-1.542, 6.211, 5.389], [3.077, 3.565, 5.343], [0.003, 3.547, 5.337], [0.01, 3.538, 7.202], [-3.076, 3.548, 7.218], [3.074, 3.578, 7.213], [-4.62, 6.203, 7.249], [-1.544, 6.199, 7.289], [1.556, 2.658, 7.819], [0.027, 5.294, 7.857], [4.585, 2.674, 7.869], [-1.533, 2.707, 7.88], [-3.101, 5.298, 7.901], [1.873, 2.738, 9.677], [0.207, 4.988, 9.707], [4.204, 2.769, 9.727], [-1.512, 3.044, 9.774], [-3.201, 5.158, 9.789], [-3.493, 3.488, 11.658], [-3.218, 6.678, 11.674], [-1.25, 4.852, 11.705], [-1.459, 1.632, 11.718], [0.736, 3.088, 11.732], [-5.449, 5.282, 11.795], [-1.06, 6.386, 13.965], [0.966, 4.609, 13.973], [-1.366, 3.278, 13.979], [0.725, 1.513, 13.975], [-3.351, 5.062, 14.004], [3.019, 2.835, 14.007], [-3.252, 6.62, 16.236], [-1.201, 4.835, 16.249], [0.834, 3.065, 16.244], [-5.55, 5.279, 16.245], [-3.514, 3.508, 16.244], [-1.458, 1.728, 16.24], [-3.37, 5.057, 18.526], [-1.339, 3.288, 18.505], [0.714, 1.512, 18.524], [-1.075, 6.394, 18.501], [0.974, 4.617, 18.496], [3.03, 2.84, 18.501]]}, "structure_relaxed_in_r2scan": {"lattice_angstrom": [[4.614, 2.664, 0.0], [-6.152, 5.327, 0.0], [4.095, -0.533, 35.722]], "species": ["Mo", "Mo", "Mo", "Mo", "Mo", "Mo", "Si", "Mo", "Mo", "Mo", "Mo", "Mo", "Si", "Si", "Si", "Si", "Si", "C", "C", "C", "C", "C", "Si", "Si", "Si", "Si", "Si", "C", "C", "C", "C", "C", "Si", "Si", "Si", "Si", "Si", "C", "C", "C", "C", "C", "Si", "Si", "Si", "Si", "Si", "C", "C", "C", "C", "C", "Si", "Si", "Si", "Si", "Si", "C", "C", "C", "C", "C", "Si", "Si", "Si", "Si", "Si", "C", "C", "C", "C", "C", "Si", "Si", "Si", "Si", "Si", "C", "C", "C", "C", "C", "Si", "Si", "Si", "Si", "Si", "C", "C", "C", "C", "C", "Si", "Si", "Si", "Si", "Si", "Mo", "Mo", "Mo", "Mo", "Mo", "Mo", "Mo", "Mo", "Mo", "Mo", "Mo", "Mo", "Mo", "Mo", "Mo", "Mo", "Mo", "Mo", "Mo", "Mo", "Mo", "Mo", "Mo", "Mo"], "cartesian_positions_angstrom": [[-3.242, 3.585, -15.006], [-0.951, 4.964, -15.003], [-1.165, 1.823, -14.993], [1.141, 3.152, -14.984], [-2.979, 6.725, -14.93], [-5.254, 5.367, -14.933], [-3.169, 5.051, -12.848], [-1.031, 3.343, -12.863], [1.265, 4.819, -12.793], [3.253, 2.954, -12.729], [0.974, 1.614, -12.772], [-0.881, 6.404, -12.719], [1.547, 2.687, -10.433], [-6.129, 5.351, -10.441], [0.061, 5.298, -10.416], [-1.55, 2.662, -10.427], [-3.066, 5.308, -10.38], [-1.512, 6.212, -9.818], [1.562, 0.888, -9.771], [0.012, 3.542, -9.739], [3.09, 3.554, -9.758], [-3.061, 3.56, -9.714], [1.546, 0.888, -7.876], [-1.518, 6.214, -7.89], [0.007, 3.549, -7.864], [3.086, 3.548, -7.875], [-3.065, 3.553, -7.852], [-3.062, 7.098, -7.257], [0.009, 1.772, -7.243], [-4.608, 4.442, -7.242], [1.549, 4.436, -7.238], [-1.526, 4.446, -7.24], [0.005, 1.774, -5.352], [-4.613, 4.44, -5.351], [-3.069, 7.1, -5.357], [1.544, 4.438, -5.349], [-1.532, 4.443, -5.35], [1.543, 0.888, -4.718], [-3.072, 3.553, -4.718], [-1.534, 6.216, -4.714], [3.081, 3.548, -4.718], [0.004, 3.551, -4.716], [1.538, 0.888, -2.832], [-3.076, 3.552, -2.832], [-1.538, 6.215, -2.832], [3.076, 3.552, -2.832], [0.0, 3.552, -2.832], [-3.076, 5.327, -2.209], [-1.538, 2.664, -2.209], [0.0, 5.327, -2.209], [0.0, 0.0, -2.209], [1.538, 2.664, -2.209], [-3.076, 5.327, -0.315], [-1.538, 2.664, -0.315], [0.0, 5.327, -0.315], [0.0, 0.0, -0.315], [1.538, 2.664, -0.315], [1.538, 0.888, 0.315], [-3.076, 3.552, 0.315], [-1.538, 6.215, 0.315], [3.076, 3.552, 0.315], [0.0, 3.552, 0.315], [1.538, 0.888, 2.203], [-3.076, 3.552, 2.203], [-1.538, 6.215, 2.203], [3.076, 3.552, 2.203], [0.0, 3.552, 2.203], [0.0, 1.776, 2.826], [-4.614, 4.44, 2.826], [-3.076, 7.103, 2.826], [1.538, 4.44, 2.826], [-1.538, 4.44, 2.826], [0.003, 1.774, 4.71], [-4.622, 4.435, 4.724], [-3.078, 7.102, 4.73], [1.537, 4.443, 4.708], [-1.54, 4.442, 4.718], [1.533, 0.88, 5.364], [-3.078, 3.552, 5.347], [-1.544, 6.21, 5.389], [3.074, 3.567, 5.343], [0.003, 3.548, 5.334], [0.006, 3.541, 7.204], [-3.076, 3.551, 7.224], [3.07, 3.575, 7.22], [-4.626, 6.199, 7.255], [-1.554, 6.2, 7.298], [1.549, 2.655, 7.821], [0.024, 5.296, 7.851], [4.578, 2.674, 7.872], [-1.532, 2.709, 7.874], [-3.11, 5.297, 7.907], [1.848, 2.707, 9.677], [0.196, 5.033, 9.701], [4.189, 2.791, 9.721], [-1.486, 3.03, 9.77], [-3.234, 5.158, 9.798], [-3.493, 3.496, 11.649], [-3.199, 6.69, 11.669], [-1.251, 4.848, 11.672], [-1.439, 1.641, 11.709], [0.727, 3.098, 11.734], [-5.42, 5.284, 11.771], [-1.042, 6.4, 13.954], [0.981, 4.61, 13.952], [-1.353, 3.283, 13.975], [0.737, 1.517, 13.958], [-3.337, 5.059, 13.975], [3.029, 2.835, 13.997], [-3.239, 6.627, 16.213], [-1.187, 4.843, 16.218], [0.849, 3.068, 16.233], [-5.537, 5.282, 16.226], [-3.5, 3.516, 16.237], [-1.436, 1.737, 16.209], [-3.359, 5.06, 18.499], [-1.325, 3.288, 18.501], [0.732, 1.506, 18.49], [-1.061, 6.399, 18.482], [0.989, 4.628, 18.466], [3.042, 2.842, 18.485]]}}, {"contact_face": "(110)", "contact_strains_percent": [5.7, -5.3], "area_angstrom2": 49.2, "formula": "C48Mo40Si56", "electron_barrier_eV": 0.64, "hole_barrier_eV": 2.5, "interface_energy_J_per_m2": 1.68, "rough_electron_barrier_at_the_opposite_face_eV": 0.55, "k_mesh": [6, 4, 1], "largest_force_eV_per_angstrom": 0.097, "relaxation_settled": true, "thickest_mixed_layer_angstrom": 0.5, "contact_atoms": 40, "contact_atoms_over_3.6_angstrom_from_the_semiconductors": 23, "structure_from_the_learned_potential": {"lattice_angstrom": [[4.614, 2.664, 0.0], [-4.614, 7.991, 0.0], [0.471, 2.748, 35.265]], "species": ["Mo", "Mo", "Mo", "Mo", "Mo", "Mo", "Mo", "Si", "Si", "Mo", "Mo", "Mo", "Mo", "Mo", "Si", "Si", "Si", "Si", "Si", "Si", "C", "C", "C", "C", "C", "C", "Si", "Si", "Si", "Si", "Si", "Si", "C", "C", "C", "C", "C", "C", "Si", "Si", "Si", "Si", "Si", "Si", "C", "C", "C", "C", "C", "C", "Si", "Si", "Si", "Si", "Si", "Si", "C", "C", "C", "C", "C", "C", "Si", "Si", "Si", "Si", "Si", "Si", "C", "C", "C", "C", "C", "C", "Si", "Si", "Si", "Si", "Si", "Si", "C", "C", "C", "C", "C", "C", "Si", "Si", "Si", "Si", "Si", "Si", "C", "C", "C", "C", "C", "C", "Si", "Si", "Si", "Si", "Si", "Si", "C", "C", "C", "C", "C", "C", "Si", "Si", "Si", "Si", "Si", "Si", "Mo", "Mo", "Mo", "Mo", "Mo", "Mo", "Mo", "Mo", "Mo", "Mo", "Mo", "Mo", "Mo", "Mo", "Mo", "Mo", "Mo", "Mo", "Mo", "Mo", "Mo", "Mo", "Mo", "Mo", "Mo", "Mo", "Mo", "Mo"], "cartesian_positions_angstrom": [[-0.686, 10.195, -14.743], [-1.899, 7.937, -14.713], [0.525, 1.8, -14.694], [-3.267, 5.656, -14.588], [1.887, 4.072, -14.557], [-0.004, 6.031, -14.49], [-1.392, 3.702, -14.488], [-3.513, 7.793, -12.859], [2.127, 1.962, -12.831], [-0.296, 8.548, -12.368], [1.592, 6.201, -12.351], [3.526, 3.874, -12.356], [-1.626, 6.047, -12.343], [0.208, 3.711, -12.332], [1.558, 2.662, -10.394], [-4.592, 7.991, -10.391], [1.506, 7.968, -10.375], [-1.512, 2.714, -10.36], [0.007, 5.359, -10.355], [-1.613, 7.962, -10.358], [-0.033, 8.866, -9.805], [3.092, 3.566, -9.798], [0.027, 3.58, -9.762], [-1.566, 6.2, -9.761], [1.542, 6.223, -9.747], [1.523, 0.894, -9.748], [-0.013, 8.876, -7.881], [3.088, 3.563, -7.877], [0.015, 3.562, -7.861], [-1.547, 6.206, -7.862], [1.532, 0.895, -7.855], [1.543, 6.216, -7.852], [-0.006, 7.103, -7.268], [-3.084, 7.101, -7.268], [3.077, 1.784, -7.267], [1.548, 4.442, -7.256], [-1.533, 4.438, -7.254], [0.001, 1.786, -7.255], [-1.537, 9.77, -5.353], [-0.0, 1.78, -5.348], [-0.002, 7.105, -5.353], [-3.08, 7.102, -5.354], [1.543, 4.441, -5.348], [-1.536, 4.441, -5.347], [-0.002, 8.88, -4.73], [1.538, 0.888, -4.732], [1.537, 6.218, -4.73], [-1.54, 6.217, -4.73], [3.078, 3.552, -4.727], [0.003, 3.555, -4.727], [0.0, 8.879, -2.832], [1.538, 0.888, -2.832], [1.538, 6.215, -2.832], [-1.538, 6.215, -2.832], [3.076, 3.552, -2.832], [0.0, 3.552, -2.832], [-3.076, 5.327, -2.209], [-1.538, 7.991, -2.209], [-1.538, 2.664, -2.209], [0.0, 5.327, -2.209], [0.0, 0.0, -2.209], [1.538, 2.664, -2.209], [-3.076, 5.327, -0.315], [-1.538, 7.991, -0.315], [-1.538, 2.664, -0.315], [0.0, 5.327, -0.315], [0.0, 0.0, -0.315], [1.538, 2.664, -0.315], [0.0, 8.879, 0.315], [1.538, 0.888, 0.315], [1.538, 6.215, 0.315], [-1.538, 6.215, 0.315], [3.076, 3.552, 0.315], [0.0, 3.552, 0.315], [0.0, 8.879, 2.203], [1.538, 0.888, 2.203], [1.538, 6.215, 2.203], [-1.538, 6.215, 2.203], [3.076, 3.552, 2.203], [0.0, 3.552, 2.203], [-1.538, 9.767, 2.826], [0.0, 1.776, 2.826], [0.0, 7.103, 2.826], [-3.076, 7.103, 2.826], [1.538, 4.44, 2.826], [-1.538, 4.44, 2.826], [-1.538, 9.766, 4.713], [-0.002, 1.768, 4.718], [0.007, 7.11, 4.707], [-3.072, 7.108, 4.705], [1.533, 4.434, 4.722], [-1.541, 4.437, 4.715], [0.008, 8.888, 5.349], [1.542, 0.885, 5.364], [1.532, 6.213, 5.366], [-1.531, 6.224, 5.331], [3.072, 3.543, 5.369], [-0.009, 3.539, 5.365], [-1.525, 6.233, 7.19], [0.024, 8.901, 7.22], [-0.025, 3.521, 7.242], [-3.062, 8.876, 7.242], [3.062, 3.531, 7.249], [1.519, 6.213, 7.247], [-3.05, 5.355, 7.838], [-0.036, 5.303, 7.845], [-1.494, 8.011, 7.859], [3.03, 5.296, 7.88], [0.014, 0.013, 7.892], [1.52, 2.644, 7.898], [-0.273, 5.155, 9.692], [-2.826, 5.513, 9.687], [2.826, 5.215, 9.741], [-1.29, 8.085, 9.73], [1.463, 2.59, 9.782], [0.082, 0.061, 9.778], [1.147, 4.551, 11.563], [0.388, 8.767, 11.569], [-0.208, 2.242, 11.618], [-2.861, 8.413, 11.617], [-0.941, 6.482, 11.64], [-2.134, 4.18, 11.632], [3.08, 2.666, 11.665], [0.769, 6.661, 13.844], [-0.53, 4.37, 13.881], [-2.549, 6.287, 13.883], [2.749, 4.756, 13.911], [-1.212, 8.562, 13.913], [1.425, 2.48, 13.918], [0.115, 0.182, 13.92], [-0.221, 2.289, 16.14], [3.084, 2.657, 16.143], [-2.844, 8.358, 16.145], [-2.208, 4.204, 16.136], [1.09, 4.59, 16.131], [0.44, 8.734, 16.146], [-0.885, 6.467, 16.144], [2.734, 4.775, 18.356], [1.431, 2.472, 18.354], [0.129, 0.165, 18.382], [0.754, 6.678, 18.432], [-0.575, 4.406, 18.388], [-1.203, 8.54, 18.427], [-2.532, 6.274, 18.448]]}, "structure_relaxed_in_r2scan": {"lattice_angstrom": [[4.614, 2.664, 0.0], [-4.614, 7.991, 0.0], [0.462, 2.786, 35.243]], "species": ["Mo", "Mo", "Mo", "Mo", "Mo", "Mo", "Mo", "Si", "Si", "Mo", "Mo", "Mo", "Mo", "Mo", "Si", "Si", "Si", "Si", "Si", "Si", "C", "C", "C", "C", "C", "C", "Si", "Si", "Si", "Si", "Si", "Si", "C", "C", "C", "C", "C", "C", "Si", "Si", "Si", "Si", "Si", "Si", "C", "C", "C", "C", "C", "C", "Si", "Si", "Si", "Si", "Si", "Si", "C", "C", "C", "C", "C", "C", "Si", "Si", "Si", "Si", "Si", "Si", "C", "C", "C", "C", "C", "C", "Si", "Si", "Si", "Si", "Si", "Si", "C", "C", "C", "C", "C", "C", "Si", "Si", "Si", "Si", "Si", "Si", "C", "C", "C", "C", "C", "C", "Si", "Si", "Si", "Si", "Si", "Si", "C", "C", "C", "C", "C", "C", "Si", "Si", "Si", "Si", "Si", "Si", "Mo", "Mo", "Mo", "Mo", "Mo", "Mo", "Mo", "Mo", "Mo", "Mo", "Mo", "Mo", "Mo", "Mo", "Mo", "Mo", "Mo", "Mo", "Mo", "Mo", "Mo", "Mo", "Mo", "Mo", "Mo", "Mo", "Mo", "Mo"], "cartesian_positions_angstrom": [[-0.689, 10.156, -14.731], [-1.902, 7.872, -14.705], [0.545, 1.784, -14.7], [-3.286, 5.597, -14.587], [1.914, 4.064, -14.567], [-0.003, 5.98, -14.51], [-1.376, 3.679, -14.499], [-3.523, 7.791, -12.868], [2.142, 1.935, -12.839], [-0.302, 8.56, -12.334], [1.578, 6.185, -12.329], [3.534, 3.846, -12.337], [-1.639, 6.025, -12.356], [0.218, 3.684, -12.33], [1.534, 2.657, -10.404], [-4.586, 8.0, -10.403], [1.516, 7.964, -10.398], [-1.516, 2.72, -10.385], [0.006, 5.356, -10.377], [-1.616, 7.964, -10.368], [-0.021, 8.877, -9.801], [3.08, 3.557, -9.798], [0.016, 3.578, -9.731], [-1.562, 6.203, -9.74], [1.54, 6.22, -9.727], [1.526, 0.894, -9.722], [-0.01, 8.876, -7.892], [3.088, 3.561, -7.888], [0.01, 3.564, -7.859], [-1.548, 6.207, -7.863], [1.533, 0.892, -7.856], [1.542, 6.218, -7.858], [-0.006, 7.104, -7.258], [-3.086, 7.098, -7.254], [3.079, 1.783, -7.26], [1.55, 4.442, -7.248], [-1.535, 4.44, -7.238], [-0.001, 1.785, -7.245], [-1.535, 9.77, -5.357], [-0.002, 1.779, -5.351], [-0.003, 7.106, -5.355], [-3.08, 7.101, -5.354], [1.543, 4.441, -5.351], [-1.536, 4.441, -5.347], [-0.002, 8.879, -4.722], [1.538, 0.889, -4.727], [1.537, 6.218, -4.723], [-1.539, 6.217, -4.723], [3.078, 3.552, -4.72], [0.003, 3.554, -4.72], [0.0, 8.879, -2.832], [1.538, 0.888, -2.832], [1.538, 6.215, -2.832], [-1.538, 6.215, -2.832], [3.076, 3.552, -2.832], [0.0, 3.552, -2.832], [-3.076, 5.327, -2.209], [-1.538, 7.991, -2.209], [-1.538, 2.664, -2.209], [0.0, 5.327, -2.209], [0.0, 0.0, -2.209], [1.538, 2.664, -2.209], [-3.076, 5.327, -0.315], [-1.538, 7.991, -0.315], [-1.538, 2.664, -0.315], [0.0, 5.327, -0.315], [0.0, 0.0, -0.315], [1.538, 2.664, -0.315], [0.0, 8.879, 0.315], [1.538, 0.888, 0.315], [1.538, 6.215, 0.315], [-1.538, 6.215, 0.315], [3.076, 3.552, 0.315], [0.0, 3.552, 0.315], [0.0, 8.879, 2.203], [1.538, 0.888, 2.203], [1.538, 6.215, 2.203], [-1.538, 6.215, 2.203], [3.076, 3.552, 2.203], [0.0, 3.552, 2.203], [-1.538, 9.767, 2.826], [0.0, 1.776, 2.826], [0.0, 7.103, 2.826], [-3.076, 7.103, 2.826], [1.538, 4.44, 2.826], [-1.538, 4.44, 2.826], [-1.536, 9.767, 4.721], [-0.001, 1.77, 4.724], [0.006, 7.11, 4.715], [-3.072, 7.109, 4.714], [1.534, 4.437, 4.728], [-1.54, 4.439, 4.722], [0.009, 8.888, 5.348], [1.543, 0.888, 5.36], [1.532, 6.216, 5.362], [-1.532, 6.225, 5.332], [3.073, 3.546, 5.363], [-0.008, 3.542, 5.358], [-1.522, 6.235, 7.206], [0.027, 8.902, 7.235], [-0.022, 3.527, 7.246], [-3.06, 8.88, 7.253], [3.066, 3.537, 7.255], [1.523, 6.216, 7.258], [-3.044, 5.355, 7.842], [-0.031, 5.31, 7.844], [-1.494, 8.012, 7.853], [3.037, 5.304, 7.873], [0.015, 0.014, 7.88], [1.522, 2.652, 7.884], [-0.253, 5.158, 9.704], [-2.823, 5.511, 9.703], [2.86, 5.237, 9.751], [-1.323, 8.075, 9.736], [1.467, 2.627, 9.776], [0.056, 0.047, 9.773], [1.166, 4.595, 11.571], [0.364, 8.732, 11.566], [-0.187, 2.267, 11.602], [-2.896, 8.38, 11.597], [-0.962, 6.474, 11.655], [-2.115, 4.19, 11.654], [3.069, 2.663, 11.631], [0.758, 6.669, 13.803], [-0.542, 4.369, 13.867], [-2.544, 6.294, 13.867], [2.759, 4.747, 13.881], [-1.223, 8.574, 13.883], [1.427, 2.479, 13.878], [0.107, 0.185, 13.886], [-0.224, 2.292, 16.121], [3.088, 2.662, 16.122], [-2.85, 8.361, 16.117], [-2.204, 4.199, 16.114], [1.088, 4.593, 16.096], [0.43, 8.729, 16.109], [-0.901, 6.468, 16.121], [2.732, 4.77, 18.344], [1.424, 2.469, 18.336], [0.128, 0.163, 18.356], [0.754, 6.677, 18.399], [-0.586, 4.408, 18.368], [-1.203, 8.54, 18.403], [-2.527, 6.279, 18.412]]}}], "notes_on_the_results": {"notes": ["the search could add or remove atoms at the chemical potentials given, as if from a reservoir, and the interface energy includes what that gained; had the two crystals been their only source, with pure elements left over, the same cells would give 2.21 J/m², or less if those elements reacted in turn"]}, "run_times": ["structure search with the learned potential PET-MAD, 4 runs (69 to 166 atoms): 386 to 811 s each on 16 vCPUs (AMD EPYC).", "r²SCAN relaxation in our DFT code, 4 runs (69 to 166 atoms): 97 to 343 s each on 16 vCPUs (AMD EPYC).", "r²SCAN single point in our DFT code (166 atoms): 1,198 s on 16 vCPUs (Intel Xeon).", "r²SCAN single point in our DFT code, 3 runs (69 to 144 atoms): 38 to 224 s each on 16 vCPUs (AMD EPYC, Intel Xeon)."]}